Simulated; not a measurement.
{"formula": "Rb2NiO2", "space_group": "I4/mmm", "property": "altermagnetism and spin splitting", "method": {"name": "r²SCAN+U (U = 2.4 eV on Ni)", "program": "dft", "known_error": "Its classing of a given order agreed with a second analysis for all 137 antiferromagnets in our tests, so it is as sure as the calculated order and structure."}, "notes": ["In the calculated order, spins are opposed in all of the Ni–Ni pairs at 4.14 Å and in none at 5.86 Å. The real crystal's pattern can be another.", "The remaining notes are on the crystal's structure and ground state.", "In our tests on oxides, the gap in r²SCAN with a U missed measured ones by 0.5 eV on average, and was about as often too wide as too narrow.", "r²SCAN+U can choose the wrong magnetic order, or give one to a crystal that really has none."], "caution": "The crystal's structure or ground state is in some doubt; see the notes after the results.", "values": {"is_altermagnet": false, "largest_spin_moment_within_a_sphere_μB": 1.35}, "structure": {"cell": {"a": 4.142, "c": 13.169}, "sites": [["Rb", "4e", 0, 0, 0.3458], ["Ni", "2a", 0, 0, 0], ["O", "4e", 0, 0, 0.1287]], "relaxed_in": "r²SCAN+U (U = 2.4 eV on Ni)", "starting_structure": "a measured one from the Crystallography Open Database"}, "ground_state": {"method": "r²SCAN+U", "program": "dft", "energy_above_hull_meV_per_atom": 0, "magnetic_order": "antiferromagnetic"}, "notes_on_the_results": {"notes": ["It isn't an altermagnet, since a translation takes one spin's atoms to the other's, which makes the two spins' bands the same at every k-point. None of the orders that were searched is one.", "The remaining notes are on the crystal's structure and ground state.", "Learned potentials relaxed some other structures of this formula and put them higher, and DFT didn't calculate them, so one may still be lower.", "The lowest calculated mixture of competing phases rests on the fitted energy of Ni, with which that metal's compounds are usually off by 0.1 eV for each of its atoms, and seldom by over 0.3. Alloys and other metal-rich compounds of Ni are left out in r²SCAN+U, and one of them might lower the mixture."]}}